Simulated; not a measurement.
{"formula": "Bi5O7F", "space_group": "P-1", "property": "refractive index and optical absorption", "method": {"name": "r²SCAN+rVV10 by independent particles, moved to HSE06's gap, without excitons, local fields, phonons or spin–orbit coupling", "program": "dft", "known_error": "In our tests on 54 crystals with direct gaps over 1.2 eV, it missed the refractive index measured below the gap by 3% on average, while Abbe numbers were about a quarter too high, and absorption near the edge was often only half the measured."}, "notes": ["Local fields would lower the index and the absorption most for light polarised perpendicular to its layers. In our tests on four layered semiconductors, that index less the one within the layers was 0.2 to 0.6 too high, so a large birefringence may be half the real one, and a small one many times too small or of the wrong sign. If p, d or f levels of Bi form a band edge, spin–orbit coupling mixes them, which can brighten a weak or forbidden transition, though not one that parity forbids.", "The onsets share the error of HSE06's gap. In our tests on 56 compounds of Tl, Pb or Bi, HSE06 without spin–orbit coupling missed the measured gap by 0.5 eV on average, and was usually too wide.", "Coordinates of k are in the reciprocal axes of the conventional cell.", "The remaining notes are on the crystal's structure and ground state.", "Without spin–orbit coupling, a wide gap in r²SCAN+rVV10 of an oxide of Bi is typically within about 10% of the measured edge of absorption.", "With spin–orbit coupling a gap in r²SCAN+rVV10 is usually too narrow, so it needn't be nearer the real one than the gap without."], "caution": "Some of these results are doubtful; see the notes after them.", "structure": {"cell": {"a": 4.218, "b": 8.771, "c": 12.374, "alpha": 75.15, "beta": 87.28, "gamma": 86.99}, "sites": [["Bi", "2i", 0.2188, 0.0691, 0.3578], ["Bi", "2i", 0.2693, 0.6649, 0.5273], ["Bi", "2i", 0.2037, 0.2508, 0.7189], ["Bi", "2i", 0.243, 0.4358, 0.1441], ["Bi", "2i", 0.2326, 0.8646, 0.9212], ["O", "2i", 0.1817, 0.3316, 0.3161], ["O", "2i", 0.1889, 0.0014, 0.748], ["O", "2i", 0.2446, 0.8932, 0.5504], ["O", "2i", 0.2097, 0.2872, 0.5406], ["O", "2i", 0.2289, 0.6165, 0.9056], ["O", "2i", 0.3028, 0.7564, 0.3419], ["O", "2i", 0.2934, 0.1953, 0.1335], ["F", "2i", 0.5387, 0.8685, 0.0971]], "relaxed_in": "r²SCAN+rVV10", "starting_structure": "a calculated one from the Alexandria database"}, "values": {"refractive_index_at_long_wavelengths": 2.26, "electronic_permittivity": 5.12, "refractive_index_at_589_nm": 2.36, "refractive_index_at_589_nm_by_polarisation": {"at 36° from b": 2.31, "at 51° from c": 2.34, "nearly perpendicular to the bc plane": 2.42}, "birefringence_at_long_wavelengths": 0.097, "birefringence_at_589_nm": 0.116, "abbe_number": 18, "onset_of_direct_absorption_at_1_per_μm_eV": 3.96, "onset_above_band_gap_eV": 0.28, "onset_of_direct_absorption_at_10_per_μm_eV": 4.15, "direct_absorption_at_589_nm_per_μm": 0, "efficiency_of_an_ideal_solar_cell_0.5_μm_thick_by_direct_absorption_percent": 0.1}, "ground_state": {"method": "r²SCAN+rVV10", "program": "dft", "energy_above_hull_meV_per_atom": 47, "magnetic_order": "none"}, "notes_on_the_results": {"notes": ["Every transition is moved up by 0.70 eV, which makes the least direct gap 3.79 eV, as in HSE06. The band gap in HSE06 is 3.67 eV, and without phonons nothing is absorbed between the two.", "The transition across r²SCAN+rVV10's least direct gap, at a point near k = (0.02, 0.28, 0.55), is weak: its Kane energy 2|p|²/m is 0.08 eV, as a mean over polarisations. The first transition at that point whose mean Kane energy is 1 eV or more lies 1.13 eV higher.", "The polarisations' onsets lie close together: their spread, from where one reaches 1 per μm to where all do, is 0.05 eV.", "Up to 11 eV, the mean ε₂, smoothed by 0.1 eV, has a peak of 7.0 at 7.3 eV.", "Spin–orbit coupling, which is left out, narrows the least direct gap by 0.21 eV, and may move the onsets by as much.", "The remaining notes are on the crystal's structure and ground state.", "The crystal's relaxation moved far from the starting structure."]}, "run_times": {"this_property": ["HSE06 single point with band energies (26 atoms, 24 k-points, bands at 9 k-points): 45 s on 32 vCPUs (AMD EPYC).", "r²SCAN+rVV10 single point with independent-particle optics (26 atoms, 48 k-points, 24-point k-mesh for the optics, 213 bands, k·p interpolation between the k-points): 42 s on 16 vCPUs (AMD EPYC).", "r²SCAN+rVV10 single point with independent-particle optics (26 atoms, 48 k-points, 1 k-point for the optics, 44 empty bands): 31 s on 16 vCPUs (AMD EPYC).", "Together these used 43 vCPU-minutes."]}}